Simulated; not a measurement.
{"formula": "BaFeRuO6", "space_group": "P312", "property": "magnetocrystalline anisotropy and orbital moments", "method": {"name": "r²SCAN with spin–orbit coupling, by second variation with a local stand-in for r²SCAN's exchange–correlation kernel in the spins' response", "program": "dft", "known_error": "On 20 ferromagnetic metals in our tests, given their measured structures and orders, it had the measured easy direction for 15 and the anisotropy constant within a factor of two for 10, but another order can reverse its sign."}, "notes": ["These values belong to the calculated collinear order, which may well not be the real one, and another order would have others.", "The finest k-mesh has 1,568 points, with 147 empty bands and a smearing of 0.1 eV.", "The remaining notes are on the crystal's structure and ground state.", "r²SCAN+U can choose the wrong magnetic order, or give one to a crystal that really has none."], "caution": "Some of these results are doubtful; see the notes after them.", "values": {"anisotropy_constant_MJ_per_m3": null}, "structure": {"cell": {"a": 5.241, "c": 5.524}, "sites": [["Ba", "1a", 0, 0, 0], ["Fe", "1d", "1/3", "2/3", 0.5], ["Ru", "1f", "2/3", "1/3", 0.5], ["O", "6l", 0.4208, 0.0145, 0.7011]], "relaxed_in": "r²SCAN+U (U = 2.5 eV on Fe)", "starting_structure": "a calculated one from the Alexandria database"}, "ground_state": {"method": "r²SCAN+U", "program": "dft", "energy_above_hull_meV_per_atom": 96, "magnetic_order": "antiferromagnetic", "kind_of_order_is_decided_in_this_method": false}, "notes_on_the_results": {"notes": ["None of the figures below is given as a value, since r²SCAN loses the gap that the crystal has in its ground state.", "Spin–orbit coupling is added to the collinear state by second variation. In r²SCAN the spin moments within atomic spheres are Fe ±3.26, Ru ±0.87 μB. Some of those are much larger than the ground state's, so what follows is for another magnetic state than the ground state's values are. This calculation leaves out the U, so its moments and gap differ from the ground state's. The magnetic atoms are taken to be those of Fe and Ru.", "The easy axis comes out as c. Spins at right angles to it, along [1 −1 0], cost 0.63 meV per magnetic atom more, so K = 1.54 MJ/m³, to within about 0.09 from the k-points and their smearing.", "Orbital moments within atomic spheres, in second variation, with the spins along c and then along [1 −1 0], and positive where parallel to the atom's spin: Fe 0.009 and 0.008; Ru −0.051 and −0.027 μB.", "In the calculated order, spins are opposed in all of the Fe–Ru pairs at 3.03 Å. The real crystal's pattern can be another.", "The remaining notes are on the crystal's structure and ground state.", "Another structure of this formula, one from Alexandria in space group P312 too, with much the same sites but 3% smaller in volume, lies 23 meV per atom below the crystal.", "The magnetic order is undecided, since the lowest states are too close to rank with confidence.", "The Ru ions lie on a symmetry axis and, by a rough count from the net moment, may have their d level partly filled, and no run started from a Jahn–Teller distortion that alternates from ion to ion. So r²SCAN+U could have missed a gap that needs such a distortion, or an order of the orbitals or charges.", "The crystal comes out as a metal with its U, which suits insulators: a U favours moments, and an order of charges or orbitals that would open a gap can be missed.", "The ground state leaves out spin–orbit coupling, which is strong on Ru, and can change or remove the moments, and with them the order and any gap."]}, "run_times": {"this_property": ["r²SCAN single point with force-theorem magnetic anisotropy, 2 runs (18 atoms, 196 k-points, spin-polarised): 81 s and 4.7 min (1,568-point k-mesh for the non-self-consistent bands) on 16 vCPUs (AMD EPYC).", "pymatgen, Ewald sums of magnetic dipoles: 1 s on 4 vCPUs (Intel Xeon).", "Together these used 97 vCPU-minutes."]}}